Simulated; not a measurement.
{"formula": "RbGd2Ag3Te5", "space_group": "Cmcm", "property": "band gap", "method": {"name": "HSE06, without phonons or spin–orbit coupling, but for the values that name the coupling", "program": "dft", "known_error": "In our tests on 80 compounds of Cu or Ag, HSE06 missed the measured gap by 0.35 eV on average, and was usually too narrow."}, "notes": ["Whether the gap is direct is judged in the zone of the magnetic cell, which is twice as large as the crystal's primitive cell and folds its bands.", "That is with the moments along c, and is only an estimate, since a magnet's band edges may be other states in the two methods.", "The remaining notes are on the crystal's structure and ground state.", "r²SCAN+rVV10 can choose the wrong magnetic order, or give one to a crystal that really has none."], "caution": "The crystal's structure or ground state is in some doubt; see the notes after the results.", "values": {"band_gap_eV": 1.54, "gap_type": "direct", "least_direct_gap_eV": 1.54, "band_gap_with_spin_orbit_eV": 1.37}, "structure": {"cell": {"a": 4.552, "b": 15.953, "c": 18.432}, "sites": [["Rb", "4c", 0, 0.0567, 0.25], ["Ag", "4c", 0, 0.3351, 0.25], ["Ag", "8f", 0, 0.4152, 0.528], ["Gd", "8f", 0, 0.1913, 0.5948], ["Te", "4c", 0, 0.7368, 0.25], ["Te", "8f", 0, 0.1734, 0.0728], ["Te", "8f", 0, 0.44, 0.1236]], "relaxed_in": "r²SCAN+rVV10", "starting_structure": "a measured one from the Crystallography Open Database"}, "ground_state": {"method": "r²SCAN+rVV10", "program": "dft", "energy_above_hull_meV_per_atom": 0, "band_gap_eV": 1.16, "band_gap_with_spin_orbit_eV": 1.0, "magnetic_order": "antiferromagnetic"}, "notes_on_the_results": {"notes": ["The gap with spin–orbit coupling is HSE06's, less the 0.17 eV that the coupling takes from the gap in r²SCAN+rVV10 on this structure.", "The remaining notes are on the crystal's structure and ground state.", "The ground state's band edges weren't searched for again with spin–orbit coupling, so its gap with that may be too wide."]}, "run_times": {"this_property": ["HSE06 single point with band energies (44 atoms, 4 k-points, bands at 1 k-point, spin-polarised): 80 s on 32 vCPUs (AMD EPYC).", "PBEsol+U single point (44 atoms, 4 k-points, spin-polarised): 44 s on 4 vCPUs (AMD EPYC).", "HSE06 single point (44 atoms, 4 k-points, spin-polarised): 79 s on 32 vCPUs (AMD EPYC).", "Together these used 88 vCPU-minutes."]}}